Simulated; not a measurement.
{"molecule": "GeF4(thf)", "what": "The cross section and rate for the ionisation of tetrafluoro(tetrahydrofuran)germanium by electrons, with its polarisability, in the gas", "formula": "C4H8F4GeO", "ligands": {"thf": "tetrahydrofuran"}, "about": "Each species is calculated as one molecule in vacuum, in its lowest form found. Molecules are chosen to fill series, and some have never been made.", "series": ["The ions of MF4(thf), in the gas", "The ions of GeF4L (L neutral), in the gas"], "method": {"structure": "The lowest form found of the neutral, a singlet, from starts that the learned potential OrbMol-v2 proposed. It was relaxed in ωB97X-D3(BJ), in PySCF.", "cross_section": "The binary-encounter-Bethe (BEB) model of Kim and Rudd (Phys. Rev. A 50, 3954), a formula with no fitted constant, on the binding and kinetic energies of Hartree–Fock orbitals from PySCF 2.15.1. Those are in def2-TZVP. The level with the largest share (96%) of the orbital that ωB97X-D3(BJ)'s ion lacks is moved to ωB97M-V's vertical ionisation energy, as is any that lies above that, and the others keep Hartree–Fock's energies, which are often too deep. The rates depend strongly on those levels, so they're rougher than the peak. It's the total over all the ions that a collision gives, but leaves out excitation followed by autoionisation. Orbitals of like energies are listed together. Atoms beyond Ne have that basis uncontracted, and SBKJC core potentials, after Huo and Kim (Chem. Phys. Lett. 319, 576). Ionisation from those cores is left out.", "on_G₀W₀'s_levels": "The same sum, on ωB97X-D3(BJ)'s orbitals in that basis, with their binding energies from PySCF's G₀W₀ (density-fitted, by analytic continuation), and with no level moved. Each estimates a band of the photoelectron spectrum, without spin–orbit coupling, though beyond about 20 eV a real band often breaks up into satellites. Levels that DFT puts deeper than 40 eV only keep DFT's energies, and are marked so. A level's make-up is Löwdin's, in the free atoms' orbitals.", "dipole_and_polarisability": "ωB97M-V without its VV10 term, in PySCF, with all electrons in x2c-TZVPPall and diffuse functions. The polarisability is the electronic part alone, from the dipole in small static fields."}, "checks_against_measurements": ["On 13 measured peak cross sections of main-group molecules (etchants, CO2 and halides of Si, Ga, Ge and Sn), BEB on Hartree–Fock's levels is off by a mean of 1.54 Å² (20.6%), and it misses the limits that were set beforehand (20% in values, 50% in their differences, and 85% of those with the right sign). Its mean signed error is -9.8%, and its largest is 3.71 Å². Its differences between related molecules are 38% off, and 10 of the 11 that are clearly not zero have the right sign. On those 13, BEB on G₀W₀'s levels is off by 22.7%, and misses the limits too. On 7 more (alcohols, oxides of nitrogen and C2H2), which are too few to judge, the two are off by 12.5% and 20.6%, or 16.1% and 19.5% with a rough value for SiMe4.", "The rates, and the cross sections away from the peak, aren't checked.", "On 240 measured photoelectron bands up to 20 eV, of 50 small closed-shell molecules with no metal (matched in order), G₀W₀ is off by a mean of 0.24 eV (1.6%) and at most 1.0 eV, which passes the limit of 3% that was set beforehand. On 58 measured first bands of closed shells, many with heavy atoms, G₀W₀ is off by a mean of 0.15 eV (1.3%) and at most 0.5 eV, which passes the limit of 3% that was set beforehand. Radicals' aren't checked.", "On 16 measured polarisabilities (of hydrides, halides, three metallocenes and OsO4), ωB97M-V is off by a mean of 0.31 Å³ (3.6%), which passes the limit of 6% that was set beforehand, as do its trends. It had no case like this one, so this counts as unchecked."], "vertical_ionisation_energy_eV": {"ωB97M-V": 11.29, "PBE0-D3(BJ)": 11.08, "r²SCAN-D4": 10.78, "B2GP-PLYP-D3(BJ)": 11.44}, "Hartree–Fock_orbitals_[binding_eV,kinetic_eV,electrons]": [[13.2, 50.5, 2, "moved to the ionisation energy"], [13.9, 30.8, 2], [14.2, 37.7, 2], [14.5, 36.5, 2], [15.2, 54.7, 2], [16.4, 78.1, 2], [16.5, 51.3, 2], [16.5, 85.8, 4], [17.1, 39.7, 2], [17.2, 60.9, 2], [17.4, 83.3, 4], [17.8, 72.7, 6], [18.3, 59.3, 2], [19.1, 72.2, 4], [20.0, 36.8, 2], [20.3, 49.1, 2], [22.1, 55.1, 2], [23.1, 37.6, 2], [23.5, 42.5, 2], [28.2, 40.1, 2], [30.1, 40.2, 2], [39.1, 67.8, 2], [41.6, 105.2, 2], [42.8, 102.1, 6], [307.2, 436.0, 8], [561.4, 794.4, 2], [715.0, 1013.4, 8]], "BEB_cross_section_Å²": {"12 eV": 0.0518, "15 eV": 0.41, "20 eV": 2.52, "30 eV": 7.73, "50 eV": 13.3, "70 eV": 15.4, "100 eV": 16.0, "200 eV": 14.0, "500 eV": 8.89, "1000 eV": 5.57}, "its_peak": {"eV": 99, "Å²": 16.0}, "BEB_rate_coefficient_for_Maxwellian_electrons_m³_per_s": {"kT = 2 eV": {"value": 7.5e-17, "with_the_methods'_highest_and_lowest_ionisation_energies": [7.2e-17, 9e-17]}, "kT = 3 eV": {"value": 9.8e-16, "with_the_methods'_highest_and_lowest_ionisation_energies": [9.6e-16, 1.1e-15]}, "kT = 5 eV": {"value": 9.8e-15, "with_the_methods'_highest_and_lowest_ionisation_energies": [9.7e-15, 1e-14]}, "kT = 10 eV": {"value": 7.3e-14, "with_the_methods'_highest_and_lowest_ionisation_energies": [7.3e-14, 7.5e-14]}}, "on_G₀W₀'s_levels": {"G₀W₀_levels_[binding_eV,kinetic_eV,electrons,make-up]": [[11.8, 56.4, 2, "56% O 2p, 23% H 1s"], [13.2, 32.1, 2, "52% C 2p, 44% H 1s"], [13.4, 48.0, 2, "64% C 2p"], [13.8, 68.0, 4, "50% F 2p, 28% C 2p"], [14.0, 59.3, 2, "45% F 2p, 40% C 2p"], [14.1, 85.4, 2, "88% F 2p"], [14.8, 83.3, 4, "90% F 2p"], [15.3, 74.4, 4, "82% F 2p"], [15.3, 82.5, 4, "96% F 2p"], [15.6, 49.0, 2, "35% C 2p, 28% F 2p"], [16.1, 51.5, 2, "34% C 2p, 34% F 2p"], [16.2, 40.5, 2, "48% C 2p, 22% H 1s"], [16.5, 51.9, 2, "31% C 2p, 29% F 2p"], [17.0, 68.8, 4, "74% F 2p"], [18.3, 42.2, 2, "35% C 2p"], [18.4, 36.5, 2, "48% C 2p"], [20.0, 51.9, 2, "39% F 2p"], [20.9, 38.9, 2, "31% C 2p, 28% C 2s"], [21.1, 43.3, 2, "30% C 2s, 23% H 1s"], [25.0, 41.5, 2, "52% C 2s, 20% H 1s"], [26.2, 41.8, 2, "53% C 2s"], [33.4, 69.4, 2, "57% O 2s"], [35.6, 105.0, 2, "88% F 2s"], [36.4, 105.3, 4, "88% F 2s"], [37.1, 94.7, 2, "81% F 2s"], [281.2, 435.5, 8, "99% C 1s", "DFT's"], [525.0, 793.8, 2, "100% O 1s", "DFT's"], [673.2, 1012.9, 8, "100% F 1s", "DFT's"]], "BEB_cross_section_Å²": {"12 eV": 0.0133, "15 eV": 0.571, "20 eV": 3.74, "30 eV": 9.8, "50 eV": 15.9, "70 eV": 18.0, "100 eV": 18.6, "200 eV": 16.0, "500 eV": 10.1, "1000 eV": 6.28}, "its_peak": {"eV": 95, "Å²": 18.6}, "BEB_rate_coefficient_for_Maxwellian_electrons_m³_per_s": {"kT = 2 eV": 1e-16, "kT = 3 eV": 1.4e-15, "kT = 5 eV": 1.3e-14, "kT = 10 eV": 9.3e-14}, "agreement": "Its first level, at 11.78 eV, is 4% above ωB97M-V's vertical ionisation energy. Its peak is 16% above that on Hartree–Fock's levels, and its rate at kT = 3 eV is 40% above theirs."}, "in_ωB97M-V": {"dipole_moment_D": 6.9, "mean_polarisability_Å³": 11.6}, "atoms_in_ωB97X-D3(BJ)_Å": "Ge 0.000 0.000 0.000; F 0.715 -0.337 1.535; F 0.578 -0.920 -1.333; F -1.479 -0.857 0.239; F -0.686 1.562 -0.222; C 3.978 1.052 0.543; C 3.480 2.494 0.420; C 1.971 2.309 0.395; O 1.776 1.053 -0.320; C 3.022 0.293 -0.366; H 3.874 0.699 1.581; H 5.026 0.924 0.237; H 3.800 3.138 1.252; H 3.828 2.949 -0.521; H 1.553 2.199 1.407; H 1.416 3.083 -0.148; H 2.816 -0.733 -0.037; H 3.348 0.276 -1.417", "run_times": ["ωB97X-D3(BJ) relaxations of a neutral species, with its vibrations, and its single points in four functionals and with spin–orbit coupling, and its ions at that structure, its Hartree–Fock orbitals and its dipole in small fields, in PySCF (18 atoms): 1,278 s on 8 vCPUs (AMD EPYC).", "ωB97X-D3(BJ) single points of a neutral and its cation, with the neutral's Hartree–Fock orbitals and G0W0 levels, in PySCF (18 atoms): 276 s on 8 vCPUs (AMD EPYC)."]}